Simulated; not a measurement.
{"formula": "Ba2Au4Ga3Sb", "space_group": "P-4m2", "property": "plasma frequency and Fermi velocity", "method": {"name": "r²SCAN", "program": "The DFT code and BoltzTraP2 26.3.1", "known_error": "In our tests on 28 metals, its plasma frequencies missed the measured ones by 13% in the median and were mostly too high, most of all in the magnets Fe and FeSn, at 1.7 and 2.6 times the measured."}, "notes": ["BoltzTraP2 interpolated the bands from 1365 irreducible k-points. The sums over the Fermi surface are at 300 K, without spin–orbit coupling. The plasma frequency is Drude's, unscreened. All electrons are taken to have one mean free path λ, which isn't calculated. Correlations that make electrons heavier are left out."], "values": {"plasma_frequency_eV": 3.75, "rms_fermi_velocity_1e5_m_per_s": 4.83, "resistivity_times_mean_free_path_1e-16_ohm_m2": 19.5, "lowest_plasma_frequency_eV": 2.28, "highest_plasma_frequency_eV": 4.3, "resistivity_times_mean_free_path_along_best_axis_1e-16_ohm_m2": 14.9, "resistivity_times_mean_free_path_along_worst_axis_1e-16_ohm_m2": 50.1}, "structure": {"cell": {"a": 4.774, "c": 10.483}, "sites": [["Ba", "2g", 0, 0.5, 0.2453], ["Au", "1a", 0, 0, 0], ["Au", "1b", 0.5, 0.5, 0], ["Au", "2g", 0, 0.5, 0.6428], ["Ga", "1c", 0.5, 0.5, 0.5], ["Ga", "2g", 0, 0.5, 0.8901], ["Sb", "1d", 0, 0, 0.5]], "relaxed_in": "r²SCAN", "starting_structure": "a calculated one from the Alexandria database"}, "ground_state": {"method": "r²SCAN", "program": "dft", "energy_above_hull_meV_per_atom": 63, "magnetic_order": "none"}, "notes_on_the_results": {"notes": ["The plasma frequency is 4.30 eV in the ab plane and 2.28 along c, with a root mean square of 3.75. On their own k-mesh, these sums have 0.55 states per eV and atom at the Fermi level.", "The resistivity times λ is 14.9 × 10⁻¹⁶ Ω m² in the ab plane and 50.1 along c, with a harmonic mean of 19.5."]}, "run_times": {"this_property": ["r²SCAN single point with band energies (10 atoms, 192 k-points, bands at 40 k-points): 30 s on 4 vCPUs (AMD EPYC).", "r²SCAN single point with band energies, 8 runs (10 atoms, 192 k-points): from 20 s (bands at 228 k-points) to 66 s (bands at 1,365 k-points) on 16 vCPUs (AMD EPYC), summing to 4.8 min.", "BoltzTraP2, band interpolation and Boltzmann transport, 5 runs (10 atoms, 5 bands): from 5 s (40 irreducible k-points) to 19 s (1,365 irreducible k-points) on 4 vCPUs (AMD EPYC), summing to 43 s.", "Together these used 81 vCPU-minutes."]}}